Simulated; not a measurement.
{"formula": "Sc2CrC3", "space_group": "Pbam", "property": "band gap", "method": {"name": "HSE06, without phonons or spin–orbit coupling", "program": "dft", "known_error": "In our tests HSE06 closed several narrow gaps, of up to 0.3 eV, and an optical one of 0.75 eV. A zero can also be false where the real crystal has a lower symmetry."}, "notes": ["The remaining notes are on the crystal's structure and ground state.", "r²SCAN can give a metal moments that are too large, or that the real one lacks, and can choose the wrong order."], "structure": {"cell": {"a": 5.771, "b": 14.095, "c": 3.284}, "sites": [["Sc", "2a", 0, 0, 0], ["Sc", "2d", 0, 0.5, 0.5], ["Sc", "4g", 0.1242, 0.3129, 0], ["Cr", "4h", 0.2013, 0.1539, 0.5], ["C", "4g", 0.1819, 0.5919, 0], ["C", "4h", 0.1053, 0.7784, 0.5], ["C", "4h", 0.1376, 0.8825, 0.5]], "relaxed_in": "r²SCAN", "starting_structure": "a measured one from the Crystallography Open Database"}, "values": {"band_gap_eV": 0.0}, "ground_state": {"method": "r²SCAN", "program": "dft", "energy_above_hull_meV_per_atom": 0, "band_gap_eV": 0.0, "magnetic_order": "ferromagnetic"}, "notes_on_the_results": {"notes": ["Neither spin has a gap at the Fermi level in HSE06."]}, "run_times": {"this_property": ["HSE06 single point with band energies (24 atoms, 64 k-points, bands at 6 k-points, spin-polarised): 24 min on 16 vCPUs (AMD EPYC).", "HSE06 single point (24 atoms, 64 k-points, spin-polarised): 5.7 min on 16 vCPUs (AMD EPYC).", "Together these used 8.0 vCPU-hours."]}}